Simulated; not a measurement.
{"formula": "CaY5Sb6", "space_group": "C2/m", "property": "plasma frequency and Fermi velocity", "method": {"name": "r²SCAN+rVV10", "program": "The DFT code and BoltzTraP2 26.3.1", "known_error": "In our tests on 28 metals, its plasma frequencies missed the measured ones by 13% in the median and were mostly too high, most of all in the magnets Fe and FeSn, at 1.7 and 2.6 times the measured."}, "notes": ["BoltzTraP2 interpolated the bands from 476 irreducible k-points. The sums over the Fermi surface are at 300 K, without spin–orbit coupling. The plasma frequency is Drude's, unscreened. All electrons are taken to have one mean free path λ, which isn't calculated. Correlations that make electrons heavier are left out."], "structure": {"cell": {"a": 7.605, "b": 13.166, "c": 7.602, "beta": 109.42}, "sites": [["Ca", "2a", 0, 0, 0], ["Y", "2d", 0, 0.5, 0.5], ["Y", "4g", 0, 0.3327, 0], ["Y", "4h", 0, 0.165, 0.5], ["Sb", "4i", 0.2542, 0, 0.7483], ["Sb", "8j", 0.2466, 0.331, 0.7474]], "relaxed_in": "r²SCAN+rVV10", "starting_structure": "a calculated one from the Alexandria database"}, "values": {"plasma_frequency_eV": 2.74, "rms_fermi_velocity_1e5_m_per_s": 6.34, "resistivity_times_mean_free_path_1e-16_ohm_m2": 43.1, "lowest_plasma_frequency_eV": 2.74, "highest_plasma_frequency_eV": 2.75, "resistivity_times_mean_free_path_along_best_axis_1e-16_ohm_m2": 43.0, "resistivity_times_mean_free_path_along_worst_axis_1e-16_ohm_m2": 43.3}, "ground_state": {"method": "r²SCAN+rVV10", "program": "dft", "energy_above_hull_meV_per_atom": 22, "magnetic_order": "none"}, "notes_on_the_results": {"notes": ["The plasma frequency is 2.75 eV at 8° from a and 2.74 across that direction, with a root mean square of 2.74. On their own k-mesh, these sums have 0.21 states per eV and atom at the Fermi level.", "The resistivity times λ is 43.3 × 10⁻¹⁶ Ω m² at 2° from [101] and 43.0 across that direction, with a harmonic mean of 43.1."]}, "run_times": {"this_property": ["r²SCAN+rVV10 single point with band energies, 5 runs (12 atoms, 5×5×5 k-mesh): from 15 s (bands at 68 k-points) to 30 s (bands at 476 k-points) on 16 vCPUs (AMD EPYC), summing to 1.9 min.", "BoltzTraP2, band interpolation and Boltzmann transport, 3 runs (12 atoms, 6 bands): from 3 s (165 irreducible k-points) to 7 s (476 irreducible k-points) on 4 vCPUs (AMD EPYC), summing to 17 s.", "Together these used 32 vCPU-minutes."]}}